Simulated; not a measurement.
{"step": "RhH(PF3)3* → Rh(PF3)3* + H*", "face": "MnP-type RhSi(011)", "about": "Part of a network of reactions for the thermal atomic layer deposition of RhSi on itself. The slab was cut from the crystal at rev-vdW-DF2's lattice (a = 5.570, b = 3.107, c = 6.393 Å), and is 7.0 Å thick, with its lowest 50% of atoms held and Si outermost. In rev-vdW-DF2 it had the lowest surface energy of 38 endings of 9 low-index faces that aren't polar, each in its smallest cell, at chemical potentials midway between those of the film's equilibria with its two neighbouring solids. In rev-vdW-DF2's tests of this slab with Cl, CO and an adatom, a finer k-mesh than the energies' moved an energy of adsorption by up to 0.02 eV (1.2%), and more held layers by 0.05 eV (3.8%), where the percentages are of those energies' mean size. The film is taken to be this form of the crystal, though it may grow in another, or be amorphous.", "method": "Plane-wave PAW DFT in our DFT code. rev-vdW-DF2 made the structures and vibrations, from starts that learned potentials proposed, and r²SCAN+rVV10, optB88-vdW and RPBE are single points on those structures. optB88-vdW is close kin to rev-vdW-DF2, so their agreement shows little, and RPBE has no dispersion, so it binds large fragments too weakly. A star marks what is adsorbed. Each fragment is alone in its cell on a clean face, where a film that grows is crowded and rough. Energies are electronic, with no zero-point energy unless they say so. The slab is Rh48Si48, with its lowest 48 atoms held, in a cell of 1.58 nm² by 25 Å, with a dipole correction. Its k-mesh is 2×2 shifted for structures and 2×2 shifted for energies, which are extrapolated from a Gaussian smearing of 0.2 eV. Each energy had a search for lower electronic states. rev-vdW-DF2's also tested for a magnet, and the other methods have spin only where it found one. Wavenumbers are with the slab held still, so by the reduced mass the stretch of a bond to one of its atoms is too low, by up to about half where that atom is much the lighter. Reactants and products are each at their lowest found, and apart, from runs that aren't among those timed here. Atoms count as bonded within 1.22 times the sum of their covalent radii plus 0.1 Å, and hollows of different stacking aren't told apart.", "search": "The learned potential PET-MAD began 18 scans and 40 guesses with the bonds half made, and refined the lowest, which it also tried at 24 other places. Another learned potential climbed from 32 copies of the lowest tops. DFT tried 2 of the lowest paths, and a lower one may exist. Moves between sites and conformers are taken to be faster than the step. One calculator jumped between all these structures, which is the likely cause of any warning on its trajectory's energy.", "known_errors": ["Against 15 barriers of small molecules on Ru, Rh, Ir and NiAl, derived from measurements (three are those of functionals that match molecular beams, one of them RPBE), the mean absolute error was 0.41 eV (46% of the mean size) in rev-vdW-DF2, 0.50 (55%) in r²SCAN+rVV10, 0.35 (39%) in optB88-vdW and 0.16 (18%) in RPBE. On average rev-vdW-DF2 put the 7 from the gas 0.56 eV (77%) too low, the 5 splittings on the surface 0.29 eV (31%) too low and the 3 recombinations 0.28 eV (22%) too high. In rev-vdW-DF2, 29 differences between them of over 0.2 eV (0.87 on average) were 58% off, and 86% had the right sign. So rev-vdW-DF2 missed our pass mark (0.2 eV and 25%, with differences under 50% off and 85% right in sign). RPBE met it. Trends between faces are barely tested. No measured case had a halogen, a precursor or a large ligand, or was on Mo or a silicide.", "In all 26 whole reactions that were checked against tabulated enthalpies (of metal halides, carbonyls and RuO₄), all four methods put the way from the gaseous precursor to the film too far uphill, by a mean 1.6 to 1.9 eV a molecule (47% to 57% of the mean size). Their spread doesn't show this error, and how it's shared among the steps is unknown.", "A random 162 steps were searched again on PET-MAD alone, about three times as hard and from another seed. In rev-vdW-DF2 its top was over 0.1 eV lower (about 14% of a typical barrier) in 24, and that much higher in 11. Only 10 of the lower ones were converged saddles that lead to the products, and those were at most 0.5 eV lower.", "As a test of the program alone, VASP made r²SCAN+rVV10 single points on the same structures for 1099 steps of smaller fragments without spin. Its barriers differed from our DFT code's by a mean 0.004 eV (0.6% of their mean size), and by at most 0.03."], "outcome": "The top is a saddle that was converged on DFT's forces, with a negative curvature along its mode. DFT relaxations from its two sides gave the structures before and after it. Those could stop at 0.05 eV/Å, so either may be a shelf and no true minimum.", "top_above_the_reactants_eV": {"rev-vdW-DF2": 0.02, "r²SCAN+rVV10": 0.04, "optB88-vdW": 0.03, "RPBE": 0.04, "range": "0.02 eV, of values near zero (0.02 eV without RPBE)"}, "reaction_energy_eV": {"rev-vdW-DF2": -0.32, "r²SCAN+rVV10": -0.38, "optB88-vdW": -0.39, "RPBE": -0.42, "range": "0.10 eV, 26% of their mean size (0.07 eV without RPBE)", "signs": "agree"}, "rates": {"about": "By transition-state theory, at kT/h over the highest in free energy of the top and the two sides, with no tunnelling, diffusion or count of equivalent paths. Where two fragments meet, a constant is per site, and is to be multiplied by both coverages. The adsorbate's atoms vibrate harmonically on a rigid slab, with imaginary modes and those under 50 cm⁻¹ raised to that, which understates the entropy of what is loosely bound.", "°C": [200, 300, 400], "forward": {"rev-vdW-DF2_zero_point_change_to_the_top_eV": -0.04, "rev-vdW-DF2_prefactor_over_the_top_at_300_°C_per_s": "8.6e+12", "log10_rate_constant_per_s": {"rev-vdW-DF2": [13.0, 13.0, 13.1], "r²SCAN+rVV10": [12.9, 12.9, 13.0], "optB88-vdW": [13.0, 13.0, 13.0], "RPBE": [12.8, 12.9, 12.9], "range": [0.2, 0.1, 0.2], "range_without_RPBE": [0.1, 0.1, 0.1]}}, "backward": {"rev-vdW-DF2_zero_point_change_to_the_top_eV": -0.07, "rev-vdW-DF2_prefactor_over_the_top_at_300_°C_per_s": "1.1e+13", "log10_rate_constant_per_s": {"rev-vdW-DF2": [10.0, 10.6, 11.0], "r²SCAN+rVV10": [9.3, 10.0, 10.5], "optB88-vdW": [9.2, 9.9, 10.4], "RPBE": [8.8, 9.6, 10.1], "range": [1.2, 1.0, 0.9], "range_without_RPBE": [0.8, 0.7, 0.6]}}}, "in_rev-vdW-DF2": {"apart": {"RhH(PF3)3*": "Rh to 2 Rh and 2 Si; H to 1 Rh", "Rh(PF3)3*": "Rh to 2 Rh and 2 Si", "H*": "H to 1 Si"}, "along_the_path": {"before": {"eV_against_the_top_on_the_structures_mesh": -0.03, "parting_Rh1–H14_Å": 1.86, "bonded": "Rh to 2 Rh and 2 Si; H to 1 Rh"}, "top": {"eV_against_the_top_on_the_structures_mesh": 0.0, "parting_Rh1–H14_Å": 2.17, "bonded": "Rh to 2 Rh and 2 Si; H to 1 Rh"}, "after": {"eV_against_the_top_on_the_structures_mesh": -0.17, "parting_Rh1–H14_Å": 2.94, "bonded": "Rh to 2 Rh and 2 Si; H to 2 Rh"}}, "at_the_top": {"bonds_to_the_slab_Å": {"Rh1–Si(s)": [2.52, 2.6], "Rh1–Rh(s)": [2.87, 2.96], "H14–Rh(s)": [1.67]}, "own_bonds_Å": {"Rh1–P3": 2.24, "F2–P3": 1.58, "P3–F4": 1.58, "P3–F5": 1.58, "Rh1–P7": 2.24, "F6–P7": 1.59, "P7–F8": 1.58, "P7–F9": 1.58, "Rh1–P11": 2.25, "F10–P11": 1.58, "P11–F12": 1.58, "P11–F13": 1.58}, "bader_charge_e": -0.3, "bader_charges_e": {"Rh1": -0.27, "F2": -0.8, "P3": 2.42, "F4": -0.8, "F5": -0.79, "F6": -0.79, "P7": 2.41, "F8": -0.81, "F9": -0.81, "F10": -0.79, "P11": 2.41, "F12": -0.81, "F13": -0.8}, "work_function_eV": {"clean": 4.84, "with_it": 4.95}, "d_band_centre_of_the_bonded_atoms_when_clean_eV": -2.06, "largest_move_of_a_slab_atom_Å": 0.11, "wavenumbers_cm-1": "454i 22 28 34 38 40 47 50 59 74 79 82 120 158 170 174 185 196 197 236 253 272 319 330 346 350 362 365 471 473 491 535 784 793 800 815 820 825 834 837 859 1568", "structure_Å": "Rh1 0.00 0.00 1.85; F2 -1.34 -2.71 3.24; P3 0.01 -1.93 2.99; F4 0.93 -3.14 2.59; F5 0.45 -1.82 4.50; F6 -1.85 0.91 4.26; P7 -1.86 0.94 2.67; F8 -2.18 2.48 2.53; F9 -3.30 0.34 2.49; F10 1.87 0.68 4.46; P11 1.57 1.15 2.99; F12 3.06 1.20 2.46; F13 1.37 2.68 3.30; H14 1.61 -0.89 0.70; Rh(s) 1.07 -0.35 -0.79; Rh(s) -1.58 0.64 -0.57; Si(s) -0.93 -1.53 0.09; Si(s) 0.41 1.85 0.06"}}, "run_times": ["a search for a fragment's poses with the learned potential PET-MAD (110 atoms): 460 s on 16 vCPUs (AMD EPYC).", "a search for a step's saddles with the learned potential PET-MAD (110 atoms): 624 s on 16 vCPUs (Intel Xeon).", "rev-vdW-DF2 search for a saddle and its ends in our DFT code, with the learned potential PET-MAD choosing the steps (110 atoms): 1,258 s on 16 vCPUs (Intel Xeon).", "rev-vdW-DF2 relaxation of a slab in our DFT code (96 atoms): 34 s on 16 vCPUs (AMD EPYC).", "rev-vdW-DF2 single point on a slab in our DFT code, with a search for lower electronic states, 3 runs (96 to 110 atoms): 30 to 327 s each on 16 vCPUs (AMD EPYC).", "r²SCAN+rVV10 single point on a slab in our DFT code, with a search for lower electronic states, 2 runs (96 to 110 atoms): 138 to 415 s each on 16 vCPUs (AMD EPYC, Intel Xeon).", "optB88-vdW single point on a slab in our DFT code, with a search for lower electronic states, 2 runs (96 to 110 atoms): 26 to 40 s each on 16 vCPUs (AMD EPYC).", "RPBE single point on a slab in our DFT code, with a search for lower electronic states, 2 runs (96 to 110 atoms): 19 to 72 s each on 16 vCPUs (AMD EPYC, Intel Xeon).", "searches for saddles and their ends with a learned potential, and not DFT (110 atoms): 41 s on one shared H100.", "rev-vdW-DF2 force constants of an adsorbate by finite differences in our DFT code, 3 runs (110 atoms): 599 to 956 s each on 16 vCPUs (AMD EPYC, Intel Xeon)."]}